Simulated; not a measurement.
{"formula": "MoCrAl", "space_group": "I4mm", "property": "optical response and colour of a metal", "method": {"name": "r²SCAN", "program": "dft", "known_error": "In our tests on 21 metals, its reflectance near 633 nm missed the measured one by 4 percentage points in the median, but by 19 to 28 in copper, TiN and AuAl₂, and in an earlier test by 38 in VN."}, "notes": ["The spectrum is that of independent particles, without local fields or spin–orbit coupling. The free electrons' damping isn't calculated, but taken as 0.1 eV. The transitions between bands are smeared by 0.1 eV, and their lifetimes, which would smooth peaks and dips, are left out.", "A reflectance is a flat surface's at normal incidence, and the colour is that of its mirror reflection in daylight. They and ε are means over polarisations. The film is free-standing and has that mean ε, and the sunlight is AM1.5G. The sphere is far smaller than the wavelength, and a value for a range is a mean over photon energy. The dip is the lowest clear local minimum from 390 to 750 nm, and its place is only rough.", "These are the figures of the magnetic order that is given, and can change much with that order. The plasma energy and colour can be far off if the moments are false.", "The lowest plasmon is taken as the first energy at which ε₁ rises through zero with an ε₂ under 2, or under 5 if that zero is sharp. The strongest peak of energy loss can lie far higher. Over 8 eV ε₁ often grazes zero, so the plasmon can be many eV wide, and another zero could have counted. Its energy hasn't been tested against measurement.", "The remaining notes are on the crystal's structure and ground state.", "r²SCAN puts the magnetic metals Cr, Fe and Co too low in energy beside many of their compounds, so one that has been made can seem unstable, most of all where that element is among its competing phases.", "r²SCAN can give a metal moments that are too large, or that the real one lacks, and can choose the wrong order."], "structure": {"cell": {"a": 3.114, "c": 8.843}, "sites": [["Mo", "2a", 0, 0, 0], ["Cr", "2a", 0, 0, 0.3541], ["Al", "2a", 0, 0, 0.6799]], "relaxed_in": "r²SCAN", "starting_structure": "a calculated one from the Alexandria database"}, "values": {"unscreened_plasma_energy_of_free_electrons_eV": 2.45, "least_unscreened_plasma_energy_over_polarisations_eV": 2.02, "polarisation_of_plasmon_and_onset": "across c", "lowest_plasmon_eV": 19.65, "interband_onset_eV": null, "reflectance_percent": {"450 nm": 51, "550 nm": 57, "633 nm": 55, "650 nm": 55}, "permittivity_at_633_nm": {"ε1": 16, "ε2": 29}, "dip_in_reflectance": {"wavelength_nm": 440, "reflectance_percent": 51}, "interband_ε2": {"0.5 eV": 24, "0.75 eV": 25, "1 eV": 27, "1.25 eV": 28, "1.5 eV": 29, "2 eV": 29, "3 eV": 24, "5 eV": 11}, "colour_CIELAB": {"L*": 80, "a*": -3, "b*": 4, "C*": 5}, "sunlight_absorbed_by_an_opaque_piece_percent": 45, "daylight_through_a_10_nm_film_percent": 14, "width_of_hyperbolic_range_eV": 0.0, "absorption_of_a_small_sphere_in_water_um2_per_um3": {"400 to 700 nm": 8.6, "700 to 1350 nm": 2.9}, "mean_interband_ε2_from_800_to_2500_nm": 27}, "ground_state": {"method": "r²SCAN", "program": "dft", "energy_above_hull_meV_per_atom": 135, "magnetic_order": "antiferromagnetic"}, "notes_on_the_results": {"notes": ["The free electrons' plasma energy is 2.45 eV (2.6 across c and 2.0 along c). The plasmon is given for light polarised across c, where the crystal conducts best. That polarisation's ε₁ first rises through zero at 0.34 eV, but with an ε₂ of 49 that is too damped to count as a plasmon. The lowest zero that is sharp, or has little loss, is the plasmon at 19.65 eV.", "Up to 8 eV, the mean ε₂ of the transitions between bands has local peaks of 31 at 2.2 eV, 26 at 3.2 eV and 7.7 at 7.6 eV. For light polarised across c, the ε₂ of the transitions between bands is already over 1 at 0.3 eV, the lowest energy that is looked at, so no onset is given. A clear window, in which it stays under 1 just above the plasmon, is looked for only where the plasmon lies under 5 eV.", "At 633 nm, depending on the polarisation, it reflects 56% across c and 53% along c, a contrast of 3 points.", "The absorption of a small sphere of it in water has no strong, clear peak between 0.5 and 5 eV, but rises to 51 μm² per μm³ by 5 eV. The sphere's plasmon needs ε₁ near −3.5 and a small ε₂.", "From 3.20 eV to 3.98 eV, ε₁ is negative for one polarisation and positive for another. But to count as hyperbolic it has to be larger in size than ε₂ in both, and no such range is 0.05 eV wide. Within that stretch it comes nearest at 3.41 eV, where ε is −6.1 + 22i across c and 6.5 + 23i along c."]}, "run_times": {"this_property": ["r²SCAN single point with independent-particle optics (6 atoms, 968 k-points, 484-point k-mesh for the optics, 79 bands, k·p interpolation between the k-points, spin-polarised): 82 s on 4 vCPUs (Intel Xeon)."]}}